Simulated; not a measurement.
{"defect": "Pt in place of Si", "passivant": "H", "place": "3.4 Å into the Si₀.₇₅Ge₀.₂₅ from interface 1, strained Si₀.₇₅Ge₀.₂₅(001) under SiO₂", "stack": "SiO₂ on strained Si₀.₇₅Ge₀.₂₅(001)", "series": ["H beside an impurity on one Si site of Si₀.₇₅Ge₀.₂₅ (at Si88) in a stack of SiO₂ on strained Si₀.₇₅Ge₀.₂₅(001), by the impurity"], "model": "The clean cell has 208 atoms and is 10.9 × 10.9 Å in the plane. It repeats 18 Å of Si₀.₇₅Ge₀.₂₅ and 12 Å of amorphous SiO₂, with no vacuum. In the plane the Si₀.₇₅Ge₀.₂₅ has r²SCAN's lattice constant of Si (a = 5.444 Å). The alloy is ordered, but its atoms that bond to the film's anions are all Si, and so are those that bear H. Its band edges are those of a 16-atom cell of another order, which in r²SCAN lay within 0.06 eV (about 10% of the gap) of the mean of six random 64-atom ones. The film is one small, fully bonded network of about 2.2 g/cm³, which stands in for the glass. The channel's atoms with one, two and three bonds to O number 2, 5 and 2 at interface 1, and 2, 5 and 0 at interface 2. The cell has the bonds of a model of SiO₂ on Si(001). That is one of 48 networks that were annealed by switching bonds under a model of springs, with six H atoms on chosen sorts of site. The learned potential PET-MAD relaxed the lowest, and r²SCAN chose among eight for a low energy, a clean gap, a small field in the channel and a usual density. The cell was aged until 47 anneals and pushes with PET-MAD proposed nothing that r²SCAN put 0.01 eV lower. r²SCAN then relaxed its atoms and its period. A real interface has many local structures, and this is only one. The disorder of so small a cell leaves a built-in field of about 0.5 V/nm in the film, in HSE06, which shifts its levels with depth. The alloy's order has two planes of pure Si and two of half Ge in turn, which a trend with depth will follow. The three planes beside interface 2 have no Ge.", "method": "Plane-wave PAW DFT in our DFT code, with waves that fade out about a cutoff of 510 eV and end at 561, the one k-point (¼, ¼, ¼) and 0.01 eV of Gaussian smearing. The meta-GGA r²SCAN and the screened hybrid HSE06 each relaxed all the atoms, at a fixed lattice. The learned potential PET-MAD, which knows no charge, relaxed 46 starts of the bare defect and 74 with the passivant, and proposed their forms. Rough neutral single points, and then the relaxed states' orbitals, suggested which charges could be stable with the Fermi level between about -0.2 and 1.2 eV on HSE06's scale below. No charge past ±4 was tried, nor past ±2 in a cell that differs from the clean one only by an O atom or an added H. r²SCAN relaxed the likeliest forms, and any that were built by rule, with the charge +2, +1, 0, −1, −2, −3 or −4 when bare and +1, 0, −1, −2 or −3 with the passivant. In each charge that the bare defect or the passivated one held, it also relaxed any new form among the lowest two that another learned potential found from those forms and 32 or more distortions. For the bare and the passivated defect that search had two rounds, whose starts and forms are counted together, repeats included. The second had more and other distortions, and handed up to twice as many forms to r²SCAN. HSE06 relaxed the lowest of them, and further starts. Each charge's lowest state was then solved again with a free spin and a search for lower electronic states. A charge counts only if it stays at the defect, and its periodic images are removed by this study's own solution of Komsa and Pasquarello's model for layered dielectrics. The single points are only of the charges that HSE06 holds. So small a cell can't show a shallow level. A layer's band edges are calculated apart, in the same functional on a k-mesh, and lined up by the potential at its inner atoms. They are the bulk material's, and lack a thin layer's confinement, though a monolayer's are those of the lone sheet. A crystal's have r²SCAN's shift from spin–orbit coupling, which nothing else has, and a glass's lie in the tails of its bands. No energy has vibrations or temperature.", "known_errors": "Against 10 measured activation energies of H₂'s reaction with dangling bonds and of the H's loss, with zero-point terms, HSE06 was 0.35 eV off on average (16% of their size). That missed our marks, but beat predicting no change between like cases. The others' mean misses were: HISS 0.36 eV (17%), r²SCAN 0.39 eV (18%). At the Si and Ge of a channel, its barriers counted from H₂ in the gas were on average 0.33 eV too low (21%), and its energies to free an H atom 0.48 eV too high (18%). Some of the measured barriers count from H₂ dissolved in the oxide, which could move that first error by 0.1 eV (6%) either way. Those are all in Si, SiGe, SiC or SiO₂, and no other material's, passivant's or step's energy was checked. r²SCAN's anharmonic X–H stretches were on average 2.6% from 12 measured ones, some of them on free surfaces. That failed our check, as it did no better between like cases than predicting no change. Against 10 measured levels of dangling bonds at Si and SiC under SiO₂, HSE06 was 0.58 eV off on average (28% of the gap). That failed our check, as it did no better between like cases than predicting no change. On Si its +1/0 levels were on average 0.31 eV too low (28%), and its 0/−1 levels 0.13 eV too high (12%). On SiC those of a C adatom over a second-layer C, which may not be the measured centre, were 2.01 eV too high (62%). Against 46 measured levels of main-group defects in bulk crystals, placed in the middle of such stacks' channels, HSE06 gave a value for 43, and was 0.13 eV off on average (7% of the gap). That missed our marks, but beat predicting no change between like cases. Against 24 measured levels of transition metals placed likewise, HSE06 was 0.18 eV off on average (13% of the gap). That passed our check. Against 9 measured levels in insulators, which are less surely assigned, HSE06 gave a value for 7, and was 0.54 eV off on average (8% of the insulator's calculated gap), mostly too low. That missed our marks, but beat predicting no change between like cases. Against 36 measured valence offsets at insulators, HSE06 was 0.73 eV off on average (36% of their size), mostly too low. That missed our marks, but beat predicting no change between like cases. HSE06's isotropic hyperfine couplings were a median of 22% from 9 measured ones. That missed our marks, but beat predicting no change between like cases. A 4×4 k-mesh moved r²SCAN's formation energies of seven defects by up to 0.03 eV (about 1%) in a stack on Si that is 12 Å wide, and a Si vacancy's by 0.18 eV (about 5%) in one of 11 Å. The search for forms had one round unless the method says two, and it can miss a lower one, above all in a glass. After one round, a harder search put some charge over 0.1 eV lower in r²SCAN in 18 of 70 random defects, by 0.55 eV on average (19% of those formation energies) and up to 1.3. After two, a third round did so in 8 of 50 others, by 0.47 eV on average (23% of those formation energies) and up to 1.0. A state with fewer than two unpaired electrons had our DFT code's light search for lower electronic states, and its standard one lowered none of 180 such states. In 139 defects, VASP's r²SCAN levels on the same structures differed by 0.02 eV on average (0.8% of the first layer's HSE06 gap). In 73 cases drawn at random, a wider search from another seed found a passivated form over 0.1 eV lower in r²SCAN for 21, by up to 3.44 eV (74% of its binding energy). In 69 cases, VASP's r²SCAN binding energy on the same structures differed by 0.03 eV on average (0.5%).", "notes": ["The lone interstitial: In HSE06's charge +1 it brings the new bonds Si55–H209 and Ge61–H209. In HSE06's charge −1 it brings the new bond Si64–H209.", "At a level outside the gap of Si₀.₇₅Ge₀.₂₅, one of the two charges would in time give its carrier to those bands. It stays at the defect here, since this thin cell's gap is wider or its own atoms hold it.", "With the passivant: In charge −2 the atoms ended in different forms in HSE06 and r²SCAN, so part of their difference is one of structure."], "conventions": "Edges, levels and orbitals count from each functional's own valence edge of Si₀.₇₅Ge₀.₂₅, where that layer comes nearest to the bare defect, though a lone interstitial inside that layer counts from the edge at its own place. A built-in field makes that edge vary with depth, which moves any energy that changes the charge. A binding energy is what it takes to remove the passivant, and a reaction energy is negative where passivation gives energy off. An energy at an edge or at mid-gap has the Fermi level there in Si₀.₇₅Ge₀.₂₅, and each defect in its lowest held charge. Atoms keep their numbers in the clean stack, added ones follow those, and z runs across the layers. Each near atom is at its periodic image nearest the defect, so a bond may cross the cell's edge. An IAO charge is an atom's charge in our DFT code's intrinsic atomic orbitals.", "band_edges_eV": {"HSE06": {"Si₀.₇₅Ge₀.₂₅": {"valence": 0.0, "conduction": 0.91}, "amorphous SiO₂": {"valence": -3.73, "conduction": 3.74}}, "HISS": {"Si₀.₇₅Ge₀.₂₅": {"valence": 0.0, "conduction": 1.17}, "amorphous SiO₂": {"valence": -4.26, "conduction": 4.29}}, "TASK": {"Si₀.₇₅Ge₀.₂₅": {"valence": 0.0, "conduction": 0.84}, "amorphous SiO₂": {"valence": -3.55, "conduction": 4.94}}, "r²SCAN": {"Si₀.₇₅Ge₀.₂₅": {"valence": 0.0, "conduction": 0.57}, "amorphous SiO₂": {"valence": -3.13, "conduction": 3.23}}, "G₀W₀ from HSE06, in the bulk crystal, on HSE06's scale, with no like correction to the defect's levels": {"known_error": "G₀W₀'s edges aren't shown to be better than the hybrids'. It has no vertex terms or vibrations, its gap of Si is 1.41 eV, or 26% over the 1.12 measured at room temperature, and a start from r²SCAN made seven crystals' gaps 6 to 15% narrower.", "Si₀.₇₅Ge₀.₂₅": {"valence": -0.55, "conduction": 0.63}}}, "binding_energy_eV": {"against a free H atom": {"with both in charge +1": {"HSE06": 2.49, "HISS": 2.58, "r²SCAN": 2.46}, "with both in charge 0": {"HSE06": 2.27, "HISS": 2.33, "r²SCAN": 2.31}, "with both in charge −1": {"HSE06": 2.63, "HISS": 2.68, "r²SCAN": 2.61}, "with both in charge −2": {"HSE06": 2.54, "HISS": 2.65, "r²SCAN": 2.53}, "at the valence edge": {"HSE06": 2.27, "HISS": 2.46, "r²SCAN": 2.31}, "at mid-gap": {"HSE06": 2.51, "HISS": 2.51, "r²SCAN": 2.52}, "at the conduction edge": {"HSE06": 2.63, "HISS": 2.68, "r²SCAN": 2.61}}, "against interstitial H, as found at one place 8.3 Å into the Si₀.₇₅Ge₀.₂₅": {"at the valence edge, where HSE06 gives that the charge +1": {"HSE06": 1.11, "r²SCAN": 1.26}, "at mid-gap, where HSE06 gives that the charge −1": {"HSE06": 1.81, "r²SCAN": 1.68}, "at the conduction edge, where HSE06 gives that the charge −1": {"HSE06": 1.47, "r²SCAN": 1.49}}}, "reaction_energy_at_mid-gap_eV": {"exchanging atoms with H₂ molecules": {"HSE06": -0.25, "HISS": -0.25, "r²SCAN": -0.18}}, "effect on the gap of Si₀.₇₅Ge₀.₂₅": {"bare, it has a deep level in the gap; with the passivant, it has a deep level in the gap": ["HSE06", "HISS", "TASK", "r²SCAN"]}, "lowest_held_charges_as_the_Fermi_level_rises_through_that_gap": {"bare": {"HSE06": ["0", "−1"], "HISS": ["0", "−1"], "TASK": ["0", "−1"], "r²SCAN": ["0", "−1"]}, "passivated": {"HSE06": ["0", "−1"], "HISS": ["+1", "0", "−1"], "TASK": ["0", "−1"], "r²SCAN": ["0", "−1"]}}, "charge_transition_levels_eV": {"bare": {"+1/0": {"HSE06": -0.23, "HISS": -0.11, "TASK": -0.47, "r²SCAN": -0.31}, "0/−1": {"HSE06": 0.57, "HISS": 0.75, "TASK": 0.47, "r²SCAN": 0.38}, "−1/−2": {"HSE06": 1.01, "HISS": 1.27, "TASK": 0.96, "r²SCAN": 0.8}}, "passivated": {"+1/0": {"HSE06": -0.01, "HISS": 0.13, "TASK": -0.15, "r²SCAN": -0.17}, "0/−1": {"HSE06": 0.22, "HISS": 0.41, "TASK": 0.05, "r²SCAN": 0.08}, "−1/−2": {"HSE06": 1.1, "HISS": 1.3, "TASK": 0.97}}}, "agreement_of_the_functionals": {"spread_of_the_binding_energy_at_mid-gap": "0.01 eV, or 0% of HSE06's binding energy", "all_give_the_reaction_with_the_elements_one_sign": true}, "bare_at_mid-gap_in_HSE06": [{"charge": "0", "net_spin_moment_mu_B": 0, "atoms": [{"atom": "Pt209", "bonds_angstrom": {"Si80": 2.334, "Si75": 2.348, "Si96": 2.359, "Ge91": 2.418}, "bond_angles_degrees": [94.3, 104.1, 107.1, 107.2, 115.9, 126.0], "iao_charge": 0.3}], "new_bonds_angstrom": {"Si75–Pt209": 2.35, "Si80–Pt209": 2.33, "Ge91–Pt209": 2.42, "Si96–Pt209": 2.36}, "largest_move_of_a_host_atom_angstrom": {"within 5 Å": 0.37, "beyond": 0.4}, "localised_orbitals": [{"eV": 0.67, "spin": "both", "filling": 0.0, "share_on_the_near_atoms": 0.67, "largest_shares": {"Pt209": 0.21, "Si80": 0.13, "Si75": 0.07, "Si83": 0.06}}, {"eV": 0.88, "spin": "both", "filling": 0.0, "share_on_the_near_atoms": 0.72, "largest_shares": {"Pt209": 0.21, "Si96": 0.14, "Ge91": 0.09, "Si81": 0.06}}], "included_correction_for_periodic_images_eV": 0.0}], "passivated_in_HSE06": [{"charge": "+1", "net_spin_moment_mu_B": 0, "atoms": [{"atom": "Pt209", "bonds_angstrom": {"H210": 1.685, "Si75": 2.358, "Si80": 2.374, "Ge91": 2.512}, "bond_angles_degrees": [78.1, 94.9, 97.3, 100.0, 103.2, 167.3], "iao_charge": 0.34}, {"atom": "H210", "bonds_angstrom": {"Pt209": 1.685, "Si96": 1.749}, "bond_angles_degrees": [89.5], "iao_charge": -0.11}], "new_bonds_angstrom": {"Si75–Pt209": 2.36, "Si80–Pt209": 2.37, "Ge91–Pt209": 2.51, "Si96–H210": 1.75, "Pt209–H210": 1.68}, "largest_move_of_a_host_atom_angstrom": {"within 5 Å": 0.27, "beyond": 0.25}, "localised_orbitals": [{"eV": 0.15, "spin": "both", "filling": 0.0, "share_on_the_near_atoms": 0.63, "largest_shares": {"Pt209": 0.18, "Si80": 0.13, "Si96": 0.06, "Si75": 0.05}}, {"eV": 0.25, "spin": "both", "filling": 0.0, "share_on_the_near_atoms": 0.63, "largest_shares": {"Pt209": 0.18, "Ge91": 0.16, "Si96": 0.05, "Si80": 0.04}}], "included_correction_for_periodic_images_eV": 0.0}, {"charge": "0", "net_spin_moment_mu_B": 1, "atoms": [{"atom": "Pt209", "bonds_angstrom": {"H210": 1.625, "Si96": 2.366, "Si75": 2.378, "Si80": 2.384, "Ge91": 2.465}, "iao_charge": 0.4}, {"atom": "H210", "bonds_angstrom": {"Pt209": 1.625}, "iao_charge": -0.18}], "new_bonds_angstrom": {"Si75–Pt209": 2.38, "Si80–Pt209": 2.38, "Ge91–Pt209": 2.47, "Si96–Pt209": 2.37, "Pt209–H210": 1.62}, "largest_move_of_a_host_atom_angstrom": {"within 5 Å": 0.17, "beyond": 0.12}, "hirshfeld_spins": {"Pt209": 0.23, "Si75": 0.16, "Ge91": 0.1, "Si102": 0.05}, "hyperfine_couplings_MHz": [{"atom": "Pt209", "isotope": "Pt-195", "isotropic": -253.9, "principal_values": [-532.3, -391.0, 161.5]}, {"atom": "Si75", "isotope": "Si-29", "isotropic": -117.4, "principal_values": [-165.1, -94.2, -93.0]}, {"atom": "Si102", "isotope": "Si-29", "isotropic": -29.2, "principal_values": [-41.9, -23.5, -22.2]}, {"atom": "Ge91", "isotope": "Ge-73", "isotropic": -19.8, "principal_values": [-31.6, -14.3, -13.4]}], "localised_orbitals": [{"eV": 0.44, "spin": "down", "filling": 0.0, "share_on_the_near_atoms": 0.63, "largest_shares": {"Pt209": 0.2, "Si75": 0.14, "Ge91": 0.1, "Si102": 0.04}}, {"eV": 0.58, "spin": "up", "filling": 0.0, "share_on_the_near_atoms": 0.67, "largest_shares": {"Pt209": 0.19, "Si96": 0.13, "Ge91": 0.09, "Si81": 0.05}}, {"eV": 0.68, "spin": "down", "filling": 0.0, "share_on_the_near_atoms": 0.68, "largest_shares": {"Pt209": 0.19, "Si96": 0.14, "Ge91": 0.08, "Si81": 0.05}}], "included_correction_for_periodic_images_eV": 0.0}, {"charge": "−1", "net_spin_moment_mu_B": 0, "atoms": [{"atom": "Pt209", "bonds_angstrom": {"H210": 1.619, "Si96": 2.345, "Si75": 2.35, "Si80": 2.384, "Ge91": 2.422}, "iao_charge": 0.43}, {"atom": "H210", "bonds_angstrom": {"Pt209": 1.619}, "iao_charge": -0.19}], "new_bonds_angstrom": {"Si75–Pt209": 2.35, "Si80–Pt209": 2.38, "Ge91–Pt209": 2.42, "Si96–Pt209": 2.34, "Pt209–H210": 1.62}, "largest_move_of_a_host_atom_angstrom": {"within 5 Å": 0.36, "beyond": 0.41}, "included_correction_for_periodic_images_eV": 0.05, "near_atoms_angstrom": {"Pt209": [-0.29, -0.5, -0.51], "H210": [0.69, 0.43, 0.38], "Si96": [-1.83, 0.82, 0.68], "Si75": [0.69, 0.86, -2.15], "Ge91": [0.8, -2.05, 1.01], "Si83": [2.15, 2.1, -0.86], "Si80": [-1.73, -1.8, -1.89], "Si104": [-0.75, 2.38, 1.98], "Si99": [2.53, -0.84, 2.1], "Si89": [0.76, 3.36, 0.47], "Si92": [3.45, 0.77, 0.59], "O196": [-0.16, 1.61, 3.31], "O190": [1.87, -0.11, 3.41], "Si81": [2.17, -3.22, -0.65], "Si87": [-3.25, 2.14, -0.7], "Ge67": [2.2, -0.49, -3.41], "Si131": [0.48, 0.33, 4.08], "Si85": [-3.14, -3.17, -0.62], "Ge71": [-3.16, -0.52, -3.36]}}, {"charge": "−2", "net_spin_moment_mu_B": 1, "atoms": [{"atom": "Pt209", "bonds_angstrom": {"H210": 1.62, "Si75": 2.326, "Si96": 2.331, "Si80": 2.356, "Ge91": 2.423}, "iao_charge": 0.4}, {"atom": "H210", "bonds_angstrom": {"Pt209": 1.62}, "iao_charge": -0.18}], "new_bonds_angstrom": {"Si75–Pt209": 2.33, "Si80–Pt209": 2.36, "Ge91–Pt209": 2.42, "Si96–Pt209": 2.33, "Pt209–H210": 1.62}, "largest_move_of_a_host_atom_angstrom": {"within 5 Å": 0.31, "beyond": 0.22}, "hirshfeld_spins": {"Pt209": 0.24, "Si96": 0.15, "Ge91": 0.09, "Si81": 0.06}, "hyperfine_couplings_MHz": [{"atom": "Pt209", "isotope": "Pt-195", "isotropic": -187.8, "principal_values": [-458.9, -324.2, 219.7]}, {"atom": "Si96", "isotope": "Si-29", "isotropic": -173.9, "principal_values": [-214.9, -153.8, -153.1]}, {"atom": "Ge91", "isotope": "Ge-73", "isotropic": -27.2, "principal_values": [-36.7, -22.7, -22.1]}, {"atom": "Si81", "isotope": "Si-29", "isotropic": -17.8, "principal_values": [-33.6, -10.3, -9.4]}], "localised_orbitals": [{"eV": 0.57, "spin": "up", "filling": 1.0, "share_on_the_near_atoms": 0.62, "largest_shares": {"Pt209": 0.18, "Si75": 0.13, "Ge91": 0.09, "Si102": 0.04}}, {"eV": 0.65, "spin": "down", "filling": 1.0, "share_on_the_near_atoms": 0.63, "largest_shares": {"Pt209": 0.19, "Si75": 0.14, "Ge91": 0.1, "Si102": 0.04}}, {"eV": 1.01, "spin": "up", "filling": 1.0, "share_on_the_near_atoms": 0.66, "largest_shares": {"Pt209": 0.18, "Si96": 0.14, "Ge91": 0.09, "Si81": 0.06}}], "included_correction_for_periodic_images_eV": 0.16}], "hydrogen's_vibrations_in_r²SCAN": {"charge": "−1", "stretches_with_only_that_bond's_atoms_moving_per_cm": [{"bond": "Pt209–H210", "length_angstrom": 1.623, "with_H": {"harmonic": 1933, "anharmonic_fundamental": 1830}, "with_D": {"harmonic": 1371, "anharmonic_fundamental": 1319}}], "harmonic_modes_of_its_H_with_all_other_atoms_held_per_cm": [588, 677, 1928], "their_zero_point_energy_eV": {"H": 0.198, "D": 0.14}}, "higher_forms_with_the_passivant": {"charge +1": {"r²SCAN": [{"eV_higher": 0.98, "net_spin_moment_mu_B": 0, "new_bonds_angstrom": {"Ge67–Pt209": 2.89, "Si70–Pt209": 2.83, "Si75–Pt209": 2.34, "Si80–Pt209": 2.33, "Si81–Pt209": 2.68, "Ge91–Pt209": 2.42, "Si96–H210": 1.48}}]}, "charge 0": {"r²SCAN": [{"eV_higher": 0.03, "net_spin_moment_mu_B": 1, "new_bonds_angstrom": {"Si75–Pt209": 2.39, "Si80–Pt209": 2.36, "Ge91–Pt209": 2.47, "Si96–Pt209": 2.35, "Pt209–H210": 1.61}}]}, "charge −1": {"HSE06": [{"eV_higher": 0.09, "net_spin_moment_mu_B": 0, "new_bonds_angstrom": {"Si75–Pt209": 2.38, "Si80–Pt209": 2.34, "Ge91–Pt209": 2.46, "Si96–Pt209": 2.33, "Pt209–H210": 1.6}}, {"eV_higher": 0.26, "net_spin_moment_mu_B": 2, "new_bonds_angstrom": {"Si75–Pt209": 2.35, "Si80–Pt209": 2.37, "Ge91–Pt209": 2.45, "Si96–Pt209": 2.35, "Pt209–H210": 1.62}}], "r²SCAN": [{"eV_higher": 0.13, "net_spin_moment_mu_B": 0, "new_bonds_angstrom": {"Si75–Pt209": 2.38, "Si80–Pt209": 2.34, "Ge91–Pt209": 2.46, "Si96–Pt209": 2.33, "Pt209–H210": 1.61}}, {"eV_higher": 0.26, "net_spin_moment_mu_B": 2, "new_bonds_angstrom": {"Si75–Pt209": 2.35, "Si80–Pt209": 2.37, "Ge91–Pt209": 2.45, "Si96–Pt209": 2.35, "Pt209–H210": 1.63}}]}, "charge −2": {"HSE06": [{"eV_higher": 0.08, "net_spin_moment_mu_B": 1, "new_bonds_angstrom": {"Si75–Pt209": 2.36, "Si80–Pt209": 2.32, "Ge91–Pt209": 2.45, "Si96–Pt209": 2.32, "Pt209–H210": 1.6}}]}}, "charges_tried_and_not_held_with_the_passivant": {"HSE06": {"−3": "an electron lay in the stack's own empty states, wholly or in part"}, "r²SCAN": {"−3": "an electron lay in the stack's own empty states, wholly or in part"}}, "run_times": ["r²SCAN relaxation in our DFT code, 25 runs (208 to 209 atoms): 37 to 507 s each on 16 vCPUs (AMD EPYC, AMD EPYC 9755, AMD EPYC 9R45, Intel Xeon, Intel Xeon 6975P-C, Intel Xeon Platinum 8488C).", "search of the defect's forms with the learned potential PET-MAD, 6 runs (208 to 209 atoms): 205 to 369 s each on 16 vCPUs (AMD EPYC, Intel Xeon).", "r²SCAN single point with a search for lower states in our DFT code, 4 runs (208 to 209 atoms): 89 to 239 s each on 16 vCPUs (AMD EPYC, AMD EPYC 9R45, Intel Xeon 6975P-C).", "r²SCAN rough single points on the proposed forms in our DFT code, 13 runs (208 to 209 atoms): 52 to 177 s each on 16 vCPUs (AMD EPYC, AMD EPYC 9755, Intel Xeon, Intel Xeon 6975P-C).", "r²SCAN relaxation in our DFT code, 100 runs (208 to 209 atoms): 11 to 38 s each on one H100.", "relaxations with a learned potential, and not DFT, 23 runs (208 to 209 atoms): 4 to 19 s each on one shared H100.", "r²SCAN single point with a search for lower states in our DFT code, 9 runs (208 to 209 atoms): 12 to 44 s each on one H100.", "HSE06 relaxation in our DFT code, 8 runs (208 to 209 atoms): 219 to 1,357 s each on 16 vCPUs (AMD EPYC, AMD EPYC 9755, AMD EPYC 9R45, Intel Xeon, Intel Xeon 6975P-C).", "HSE06 single point with a search for lower states in our DFT code, 9 runs (208 to 209 atoms): 31 to 41 s each on one H100.", "HSE06 relaxation in our DFT code, 17 runs (208 to 209 atoms): 18 to 42 s each on one H100.", "HISS single point with a search for lower states in our DFT code, 8 runs (208 to 209 atoms): 53 to 74 s each on one H100.", "HISS single point with a search for lower states in our DFT code (208 atoms): 58 s on one H200.", "TASK single point with a search for lower states in our DFT code, 8 runs (208 to 209 atoms): 12 to 26 s each on one H100.", "TASK single point with a search for lower states in our DFT code (208 atoms): 91 s on 16 vCPUs (AMD EPYC).", "r²SCAN displacements of hydrogen in our DFT code (209 atoms): 505 s on 16 vCPUs (AMD EPYC 9755).", "HSE06 single point with a search for lower states in our DFT code, 3 runs (209 atoms): 539 to 1,024 s each on 32 vCPUs (AMD EPYC 9755, Intel Xeon)."]}